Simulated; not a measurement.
{"formula": "NiGaCr4Se8", "space_group": "F-43m", "property": "electric field gradients and quadrupole couplings", "method": {"name": "r²SCAN", "program": "our DFT code", "known_error": "In our tests on 74 crystals, none a known magnet or with a U, 83 quadrupole couplings lay typically 10% from the measured ones, but small ones can be far off, and in four salts with nearly degenerate d orbitals Fe's Mössbauer splittings were mostly 1.6 to 3 times too large."}, "notes": ["The gradients are for atoms at rest. Vzz is the tensor's principal value of largest size. A coupling is the size of eQVzz/h, for the isotope's tabulated quadrupole moment Q (Stone, IAEA, INDC(NDS)-0833, 2021). A site's number counts its element's sites in the structure's order.", "The gradient at Ni is less sure than the known error says. In our repeats of gradients over 0.3 × 10²¹ V/m² that passed our other checks, our DFT code's and VASP's sizes differed by over a quarter at 17 of 48 sites of Ni and 12 of 44 of Ir, against 4% of all others.", "The gradients are those of the magnetic state, whose order, uneven filling of the orbitals or slight distortion can give a site a gradient or an asymmetry that the structure's symmetry forbids. Where it makes a site's atoms differ, the largest is given. An NQR line leaves out the hyperfine field of that order, which would split it.", "The remaining notes are on the crystal's structure and ground state.", "r²SCAN's large moments can open a gap in a chalcogenide or pnictide of Fe, Co or Ni that is really a metal, as FeSe is, though a real gap may also be over twice as wide.", "r²SCAN can choose the wrong magnetic order, or give one to a crystal that really has none."], "caution": "The crystal's structure or ground state is in some doubt; see the notes after the results.", "structure": {"cell": {"a": 10.452}, "sites": [["Ni", "4a", 0, 0, 0], ["Ga", "4c", 0.25, 0.25, 0.25], ["Cr", "16e", 0.6301, 0.6301, 0.6301], ["Se", "16e", 0.3843, 0.3843, 0.3843], ["Se", "16e", 0.8699, 0.8699, 0.8699]], "relaxed_in": "r²SCAN", "starting_structure": "a guess, made by putting other elements into another crystal's structure, and relaxing or resizing it with learned potentials"}, "values": {"sites": {"Ni": {"Vzz_1e21_V_per_m2": -16.1, "asymmetry": 0.0, "isotope": "61Ni", "quadrupole_coupling_size_MHz": 63.2, "highest_NQR_line_MHz": 31.6}, "Ga": {"Vzz_1e21_V_per_m2": 0.79, "asymmetry": 0.0, "isotope": "69Ga", "quadrupole_coupling_size_MHz": 3.29, "highest_NQR_line_MHz": 1.64}, "Cr": {"Vzz_1e21_V_per_m2": -0.44, "asymmetry": 0.31, "Vzz_axis": "at 45° to its shortest bond (to Se)", "isotope": "53Cr", "quadrupole_coupling_size_MHz": 1.58, "highest_NQR_line_MHz": 0.801}, "Se1": {"Vzz_1e21_V_per_m2": 18.0, "asymmetry": 0.06}, "Se2": {"Vzz_1e21_V_per_m2": 3.78, "asymmetry": 0.14}}}, "ground_state": {"method": "r²SCAN", "program": "our DFT code", "energy_above_hull_meV_per_atom": 1, "magnetic_order": "antiferromagnetic"}, "notes_on_the_results": {"notes": ["By Löwdin's projections, Cr's d orbitals hold 4.75 electrons, and dxy + dx²−y² − (dxz + dyz)/2 − dz² is −0.02, with z along the axis of Vzz. These counts move charge from anions to cations, so they compare only between sites with like neighbours, and to about 0.03 electron. A positive imbalance makes Vzz more positive, but uneven p orbitals, which aren't counted, often outweigh it.", "The remaining notes are on the crystal's structure and ground state.", "In its magnetic order, a distortion strains the crystal by up to 1.8% and shifts atoms by up to 0.07 Å, which is averaged out in the structure that is given."]}, "run_times": {"this_property": ["Our DFT code, r²SCAN single point with electric field gradients (28 atoms, 64 k-points, spin-polarised): 93 s on 16 vCPUs (AMD EPYC).", "Our DFT code, r²SCAN single point (28 atoms, 64 k-points, spin-polarised): 99 s on 16 vCPUs (AMD EPYC).", "Together these used 51 vCPU-minutes."]}}